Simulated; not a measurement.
{"material": "amorphous Ta₈₄W₁₆ oxide", "family": "optical oxide films and glasses", "design": {"base": "Ta", "second": "W", "second_percent": 16, "third": null, "third_percent": 0, "fourth": null, "fourth_percent": 0}, "nominal_atomic_percent": {"O": 72.07, "Ta": 23.46, "W": 4.47}, "method": "One cell of this glass, which learned potentials quenched from the melt and DFT then relaxed. One cell's values scatter about the glass's. Springs kept the hot anions from pairing. So fast a quench leaves more disorder than a real glass has, and the composition may really crystallise or unmix. VASP then calculated the cells in r²SCAN+rVV10 at one k-point, without spin. A learned potential proposes how the ions follow a strain or a field, and directions in which it slides are pinned. That can leave one cell's modulus a fifth too high. The moduli are Voigt's averages, an upper bound. Neighbours are counted within 1.32 times the cation's usual distance to its three nearest anions, and their means are over the cations. The mean bond length averages each kind of bond's median. The formation energy is from the elements' crystals and molecules, with no correction. The electrons' responses are plain r²SCAN's. The spectrum is of independent electrons on a finer mesh, with the empty bands raised by HSE06's shift. Tauc's line is fitted where α is 30,000 to 200,000 per cm, and no gap is given where it ends well below the cells' lowest transitions. The index is at 633 nm, from ε∞ in a finite field, with that spectrum's dispersion.", "check_against_measurements": {"summary": "Against measurements on dense films and bulk glasses of oxides and oxynitrides, this method's mean error, and its root-mean-square error in a change, were: density 1% low and 5% (45 cases); Young's modulus 18% low and 21% (29 cases); index 1% high and 3% (34 cases); dielectric constant κ 3% low and 37% (76 cases); Tauc gap 13% low and 23% (31 cases, and 1 with no value). Over amorphous materials of all sorts, they were 1% high and 2% for 50 bond lengths, and 1% high and 13% for 53 coordination numbers. No formation energy or thermal conductivity was compared.", "properties": {"density": {"bar": "met", "least_change_taken_as_resolved": "12%"}, "Young's modulus": {"bar": "missed, with an error in a change of 21% (23% among films), against a bar of 11% and 64% for predicting no change", "least_change_taken_as_resolved": "26%"}, "refractive index": {"bar": "missed, with an error in a change of 4.1% among films, against a bar of 3.5% and 19% for predicting no change", "least_change_taken_as_resolved": "7%"}, "dielectric constant κ": {"bar": "missed, with an error in a change of 37% (45% among films), against a bar of 15% and 90% for predicting no change", "least_change_taken_as_resolved": "57%"}, "Tauc gap": {"bar": "missed, with an error in a change of 23%, against a bar of 9% and 39% for predicting no change", "least_change_taken_as_resolved": "26%"}, "mean bond length": {"bar": "missed, with an error in a change of 2.7% among films, against a bar of 2% and 22% for predicting no change", "least_change_taken_as_resolved": "4%"}, "mean coordination number": {"bar": "missed, with an error in a change of 13% (15% among films), against a bar of 10% and 69% for predicting no change", "least_change_taken_as_resolved": "17%"}}}, "atoms_in_the_cell": {"O": 75, "Ta": 24, "W": 5}, "density_g_per_cm3": 7.066, "youngs_modulus_gpa": 77.866, "mean_coordination": 5.448, "mean_bond_length_angstrom": 1.932, "formation_energy_ev_per_atom": -2.872, "static_dielectric_constant": 17.517, "refractive_index": 2.08, "tauc_gap_ev": 4.405, "bulk_modulus_gpa": 47.287, "shear_modulus_gpa": 31.768, "electronic_dielectric_constant": 4.132, "hse06_gap_between_levels_at_gamma_ev": 4.188, "failures": [], "structure_from_the_learned_potential": {"cubic_cell_side_angstrom": 11.619, "positions_angstrom": {"O": [[6.449, 4.288, 5.237], [3.195, 2.133, 9.095], [10.062, 0.352, 6.379], [3.647, 5.758, 6.128], [3.271, 3.595, 0.774], [1.519, 3.217, 6.746], [9.827, 1.826, 2.654], [9.203, 3.388, 6.855], [11.001, 7.836, 4.925], [8.046, 1.216, 11.61], [11.063, 4.957, 10.916], [7.54, 3.807, 10.52], [4.674, 5.658, 8.54], [7.01, 3.042, 1.583], [8.261, 2.298, 4.478], [6.537, 3.815, 7.858], [3.669, 6.656, 0.316], [1.357, 0.35, 7.729], [2.043, 9.48, 0.861], [2.025, 9.955, 9.834], [11.254, 2.189, 8.234], [4.94, 8.906, 10.701], [1.708, 7.501, 6.894], [6.473, 10.527, 7.506], [9.315, 9.455, 2.187], [4.604, 4.527, 3.457], [9.705, 6.952, 0.998], [0.427, 2.994, 1.655], [2.251, 1.032, 5.374], [2.633, 8.331, 3.253], [0.829, 6.876, 0.854], [6.214, 6.886, 6.137], [8.762, 11.081, 4.067], [8.837, 10.393, 11.067], [10.22, 2.4, 10.63], [11.371, 11.432, 9.949], [1.138, 9.928, 5.337], [10.402, 7.425, 7.469], [11.258, 9.887, 7.624], [11.072, 4.629, 8.387], [6.383, 1.351, 9.536], [8.214, 5.676, 8.674], [4.656, 8.488, 7.811], [2.051, 5.107, 8.487], [4.345, 1.351, 6.896], [2.621, 5.936, 2.475], [8.692, 7.514, 3.775], [4.979, 7.136, 3.84], [10.968, 2.502, 5.136], [11.2, 9.412, 0.07], [5.093, 9.326, 5.286], [1.353, 3.138, 10.422], [1.693, 0.685, 2.47], [7.837, 9.17, 5.52], [10.843, 5.259, 5.743], [6.295, 6.52, 10.381], [11.123, 0.394, 0.668], [9.628, 4.201, 1.44], [11.396, 0.302, 3.801], [5.098, 3.698, 10.465], [7.707, 8.317, 8.065], [2.818, 7.575, 9.267], [3.502, 10.714, 3.713], [9.245, 0.455, 8.88], [6.545, 9.462, 3.113], [4.589, 8.598, 1.612], [6.964, 1.378, 6.698], [9.471, 7.814, 10.207], [8.739, 4.861, 3.813], [4.3, 11.063, 8.834], [2.155, 0.699, 11.407], [7.416, 8.31, 0.569], [4.834, 1.494, 0.064], [5.77, 5.91, 1.368], [11.256, 5.718, 2.999]], "Ta": [[3.221, 2.216, 11.015], [6.215, 8.759, 6.656], [9.525, 0.477, 10.696], [9.731, 1.005, 4.667], [6.555, 2.365, 11.265], [5.782, 7.513, 0.299], [9.406, 8.845, 0.397], [1.116, 10.603, 11.286], [4.413, 8.963, 3.484], [0.286, 8.54, 6.404], [5.144, 5.691, 5.019], [11.053, 0.116, 8.035], [4.058, 5.041, 1.744], [11.177, 3.607, 6.645], [3.826, 9.296, 9.331], [7.443, 3.128, 6.357], [6.271, 4.841, 9.459], [8.518, 3.36, 2.65], [10.952, 5.671, 1.063], [2.534, 1.737, 7.317], [5.72, 0.528, 7.991], [10.077, 6.211, 4.296], [1.832, 11.341, 4.236], [2.474, 7.635, 1.438]], "W": [[8.172, 9.321, 3.738], [0.032, 1.376, 2.089], [9.005, 7.256, 8.592], [11.37, 3.506, 9.812], [3.085, 6.324, 7.944]]}}, "structure_relaxed_by_dft": {"cubic_cell_side_angstrom": 11.494, "positions_angstrom": {"O": [[6.373, 4.202, 5.225], [3.204, 2.147, 8.983], [10.048, 0.371, 6.254], [3.571, 5.718, 6.08], [3.18, 3.509, 0.851], [1.556, 3.239, 6.623], [9.717, 1.92, 2.598], [9.131, 3.305, 6.738], [10.842, 7.84, 4.772], [8.003, 1.177, 0.148], [10.896, 4.966, 10.738], [7.449, 3.71, 10.462], [4.593, 5.517, 8.475], [6.755, 3.018, 1.628], [8.137, 2.269, 4.408], [6.409, 3.591, 7.823], [3.662, 6.499, 0.307], [1.393, 0.335, 7.645], [2.044, 9.39, 0.895], [1.976, 9.829, 9.697], [11.186, 2.191, 8.111], [4.92, 8.83, 10.594], [1.705, 7.468, 6.84], [6.414, 10.34, 7.556], [9.217, 9.403, 2.154], [4.544, 4.408, 3.482], [9.68, 6.877, 1.125], [0.282, 3.236, 1.495], [2.243, 1.055, 5.296], [2.571, 8.254, 3.266], [0.857, 6.744, 0.814], [6.199, 6.778, 6.104], [8.654, 11.0, 4.012], [8.732, 10.224, 10.87], [10.079, 2.399, 10.486], [11.253, 11.317, 9.852], [1.132, 9.884, 5.234], [10.273, 7.322, 7.319], [11.118, 9.76, 7.537], [10.891, 4.624, 8.238], [6.357, 1.26, 9.499], [8.089, 5.492, 8.504], [4.558, 8.308, 7.719], [1.947, 5.065, 8.425], [4.37, 1.397, 6.777], [2.628, 5.86, 2.501], [8.499, 7.438, 3.707], [4.951, 7.062, 3.813], [10.908, 2.538, 4.965], [11.093, 9.312, 0.085], [5.005, 9.244, 5.272], [1.334, 3.103, 10.331], [1.727, 1.045, 2.467], [7.733, 9.12, 5.478], [10.734, 5.261, 5.672], [6.264, 6.418, 10.249], [11.039, 0.474, 0.669], [9.356, 4.217, 1.37], [11.279, 0.301, 3.613], [4.996, 3.604, 10.435], [7.646, 8.161, 8.029], [2.769, 7.469, 9.278], [3.472, 10.674, 3.552], [9.154, 0.491, 8.759], [6.424, 9.432, 3.062], [4.506, 8.44, 1.603], [6.97, 1.221, 6.595], [9.414, 7.588, 10.128], [8.589, 4.843, 3.802], [4.19, 10.974, 8.684], [2.147, 0.689, 11.279], [7.358, 8.194, 0.581], [4.772, 1.381, 0.128], [5.779, 5.81, 1.404], [11.188, 5.56, 3.006]], "Ta": [[3.231, 2.217, 10.908], [6.176, 8.64, 6.613], [9.417, 0.447, 10.588], [9.654, 1.023, 4.561], [6.482, 2.266, 11.241], [5.729, 7.39, 0.294], [9.323, 8.691, 0.393], [1.123, 10.495, 11.175], [4.353, 8.9, 3.47], [0.281, 8.48, 6.28], [5.073, 5.614, 4.993], [10.969, 0.121, 7.939], [4.057, 4.939, 1.758], [11.102, 3.597, 6.527], [3.784, 9.198, 9.228], [7.369, 3.009, 6.29], [6.198, 4.712, 9.361], [8.315, 3.372, 2.624], [10.885, 5.515, 1.068], [2.558, 1.742, 7.216], [5.694, 0.515, 7.926], [9.963, 6.169, 4.217], [1.805, 11.298, 4.11], [2.479, 7.525, 1.441]], "W": [[8.061, 9.238, 3.672], [0.042, 1.576, 2.011], [8.935, 7.063, 8.497], [11.237, 3.493, 9.672], [3.022, 6.271, 7.909]]}}, "run_times": ["melt and quench on the learned potential PET-MAD-S 1.6, 2 runs (100 atoms): 4,443 to 10,990 s each on 4 vCPUs (AMD EPYC, Intel Xeon).", "r²SCAN+rVV10 relaxation in VASP, 6 runs (100 to 104 atoms): 941 to 2,565 s each on 16 vCPUs (AMD EPYC, Intel Xeon).", "r²SCAN response to a field in VASP, 4 runs (100 to 104 atoms): 1,861 to 4,256 s each on 16 vCPUs (AMD EPYC, Intel Xeon).", "r²SCAN response to a field in VASP (again, by damped steps, as the Born charges had missed their sum rule) (100 atoms): 2,535 s on 16 vCPUs (AMD EPYC).", "r²SCAN+rVV10 force constants in VASP, 4 runs (100 to 104 atoms): 682 to 978 s each on 16 vCPUs (AMD EPYC).", "r²SCAN+rVV10 elastic constants in VASP, 6 runs (100 to 104 atoms): 935 to 2,209 s each on 16 vCPUs (AMD EPYC, Intel Xeon).", "HSE06 levels in VASP, 4 runs (100 to 104 atoms): 262 to 419 s each on 16 vCPUs (AMD EPYC, Intel Xeon).", "r²SCAN optical spectrum in VASP, 4 runs (100 to 104 atoms): 561 to 1,188 s each on 16 vCPUs (AMD EPYC, Intel Xeon).", "melt and quench on the learned potential PET-MAD-S 1.6 (with VASP's single points, to correct its pressure), 4 runs (100 to 104 atoms): 3,994 to 8,445 s each on 4 vCPUs (AMD EPYC, Intel Xeon)."]}